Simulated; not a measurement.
{"formula": "Ca3Sb2", "space_group": "P-3m1", "property": "refractive index and optical absorption", "method": {"name": "r²SCAN+rVV10 by independent particles, moved to HSE06's gap, without excitons, local fields, phonons or spin–orbit coupling", "program": "dft", "known_error": "In our tests on 54 crystals with direct gaps over 1.2 eV, it missed the refractive index measured below the gap by 3% on average, while Abbe numbers were about a quarter too high, and absorption near the edge was often only half the measured."}, "notes": ["If p, d or f levels of Sb form a band edge, spin–orbit coupling mixes them, which can shrink the spread between polarisations.", "The onsets share the error of HSE06's gap. In our tests on 150 semiconductors to which it gave 1 to 4 eV, HSE06 missed the measured gap by 0.3 eV on average, and was up to about 1 eV too narrow in ionic ones.", "The remaining notes are on the crystal's structure and ground state.", "Without spin–orbit coupling, a narrow gap in r²SCAN+rVV10 of a compound of Sb, Te, Hg or Tl can be too wide as well as too narrow."], "caution": "Some of these results are doubtful; see the notes after them.", "values": {"refractive_index_at_long_wavelengths": 2.86, "electronic_permittivity": 8.2, "refractive_index_at_589_nm": 3.66, "refractive_index_at_589_nm_by_polarisation": {"across c": 3.63, "along c": 3.73}, "birefringence_at_long_wavelengths": 0.06, "birefringence_at_589_nm": 0.1, "abbe_number": null, "onset_of_direct_absorption_at_1_per_μm_eV": 1.99, "onset_above_band_gap_eV": 0.66, "onset_of_direct_absorption_at_10_per_μm_eV": 2.35, "direct_absorption_at_589_nm_per_μm": 2.4, "efficiency_of_an_ideal_solar_cell_0.5_μm_thick_by_direct_absorption_percent": 13.7}, "structure": {"cell": {"a": 5.123, "c": 7.342}, "sites": [["Ca", "1a", 0, 0, 0], ["Ca", "2d", "1/3", "2/3", 0.337], ["Sb", "2d", "1/3", "2/3", 0.7779]], "relaxed_in": "r²SCAN+rVV10", "starting_structure": "a guess, made by putting other elements into another crystal's structure, and relaxing or resizing it with learned potentials"}, "ground_state": {"method": "r²SCAN+rVV10", "program": "dft", "energy_above_hull_meV_per_atom": 31, "magnetic_order": "none"}, "notes_on_the_results": {"notes": ["Every transition is moved up by 0.17 eV, which makes the least direct gap 1.94 eV, as in HSE06. The band gap in HSE06 is 1.33 eV, and without phonons nothing is absorbed between the two.", "The transition across r²SCAN+rVV10's least direct gap, at Γ, is allowed: its Kane energy 2|p|²/m is 1.45 eV, as a mean over polarisations (2.2 across c and 0.00 along c). That is summed over the 2 transitions within about 0.03 eV of the lowest. Another strong transition lies only 0.13 eV higher, and isn't counted.", "Some polarisation reaches 1 per μm at 1.97 eV, and at 2.11 eV all of them do, a spread of 0.14 eV. By axis, it is first reached at 1.97 eV across c and 2.11 eV along c.", "Up to 9 eV, the mean ε₂, smoothed by 0.1 eV, has peaks of 16 at 3.0 eV, 12 at 4.5 eV and 2.5 at 8.5 eV.", "Light of 589 nm lies above the direct gap, so the index there is the real part of a complex one, which we haven't tested and which can change fast with the wavelength. The mean index rises by 0.2258 from 656 to 486 nm, for an Abbe number of 11.8, which doesn't count, since the crystal absorbs at or near those wavelengths.", "Sunlight (AM1.5G) offers 35.3 mA/cm² above the band gap of 1.33 eV, of which a film 500 nm thick on a mirror, with no reflection at its front, absorbs 14.7 by direct transitions. With only the radiative loss of a perfect absorber with that gap, a film's efficiency would be 13.7%. With so indirect a gap a real film also absorbs with a phonon's help, as silicon does, and could be far more efficient.", "Spin–orbit coupling, which is left out, narrows the band gap by 0.05 eV, but hardly changes the least direct one.", "The remaining notes are on the crystal's structure and ground state.", "Another structure of this formula, one built by analogy with a form of Ca₂CdSb₂, in space group Pnma, lies 28 meV per atom below the crystal."]}, "run_times": {"this_property": ["HSE06 single point with band energies (5 atoms, 108 k-points, bands at 1 k-point): 16 s on 16 vCPUs (AMD EPYC).", "r²SCAN+rVV10 single point with independent-particle optics, 2 runs (5 atoms, 144 k-points): 12 s (1 k-point for the optics, 26 empty bands) and 3.5 min (45 empty bands, k·p interpolation between the k-points) on 4 vCPUs (AMD EPYC).", "Together these used 19 vCPU-minutes."]}}